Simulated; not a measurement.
{"formula": "RhIr3Al4", "space_group": "I4/mmm", "property": "plasma frequency and Fermi velocity", "method": {"name": "r²SCAN", "program": "The DFT code and BoltzTraP2 26.3.1", "known_error": "In our tests on 28 metals, its plasma frequencies missed the measured ones by 13% in the median and were mostly too high, most of all in the magnets Fe and FeSn, at 1.7 and 2.6 times the measured."}, "notes": ["BoltzTraP2 interpolated the bands from 3053 irreducible k-points. The sums over the Fermi surface are at 300 K, without spin–orbit coupling. The plasma frequency is Drude's, unscreened. All electrons are taken to have one mean free path λ, which isn't calculated. Correlations that make electrons heavier are left out."], "values": {"plasma_frequency_eV": 4.37, "rms_fermi_velocity_1e5_m_per_s": 5.99, "resistivity_times_mean_free_path_1e-16_ohm_m2": 21.1, "lowest_plasma_frequency_eV": 4.26, "highest_plasma_frequency_eV": 4.42, "resistivity_times_mean_free_path_along_best_axis_1e-16_ohm_m2": 19.1, "resistivity_times_mean_free_path_along_worst_axis_1e-16_ohm_m2": 26.6}, "structure": {"cell": {"a": 4.23, "c": 11.949}, "sites": [["Rh", "2a", 0, 0, 0], ["Ir", "2b", 0, 0, 0.5], ["Ir", "4e", 0, 0, 0.2501], ["Al", "8g", 0, 0.5, 0.1242]], "relaxed_in": "r²SCAN", "starting_structure": "a calculated one from the Alexandria database"}, "ground_state": {"method": "r²SCAN", "program": "dft", "energy_above_hull_meV_per_atom": 2, "magnetic_order": "none"}, "notes_on_the_results": {"notes": ["The plasma frequency is 4.42 eV in the ab plane and 4.26 along c, with a root mean square of 4.37. On their own k-mesh, these sums have 0.27 states per eV and atom at the Fermi level.", "The resistivity times λ is 19.1 × 10⁻¹⁶ Ω m² in the ab plane and 26.6 along c, with a harmonic mean of 21.1."]}, "run_times": {"this_property": ["r²SCAN single point with band energies, 2 runs (8 atoms, 400 k-points): 10 s (bands at 87 k-points) and 16 s (bands at 180 k-points) on 4 vCPUs (AMD EPYC).", "r²SCAN single point with band energies, 8 runs (8 atoms, 400 k-points): from 8 s (bands at 320 k-points) to 14 s (bands at 1,526 k-points) on 16 vCPUs (AMD EPYC), summing to 86 s.", "BoltzTraP2, band interpolation and Boltzmann transport, 5 runs (8 atoms, 8 bands): from 11 s (525 irreducible k-points) to 83 s (3,053 irreducible k-points) on 4 vCPUs (AMD EPYC), summing to 2.6 min.", "Together these used 35 vCPU-minutes."]}}